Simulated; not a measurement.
{"property": "hyperfine couplings of a paramagnetic defect, as ESR and ENDOR would see them", "host": "hafnon, HfSiO₄", "formula": "HfSiO4", "defect": "B on a site of Si next to P on a site of Si", "symbol": "B_Si–P_Si", "charge": -1, "spin_S": "1/2", "method": "Every coupling is calculated by DFT, and not measured, in the plane-wave PAW program VASP 6.6.1 (a patched build), with the tensors as in Szász, Hornos, Marsman and Gali (Phys. Rev. B 88, 075202). Each is under its method's name: the screened hybrid HSE06; DD-PBE0, an unscreened hybrid with a share of 1/ε∞ = 0.269 of exact exchange (with ε∞ from r²SCAN in our DFT code); the meta-GGA r²SCAN; or the GGA PBEsol. With less exact exchange a trapped carrier tends to spread further. The cell has 180 sites, on r²SCAN's lattice from our DFT code, with the Γ point alone, a cutoff of 400 eV and the PAW files B, Hf_sv, O, P_GW and Si_GW. The starting structure and the spin came from an earlier search over sites, shapes and spins, in r²SCAN and HSE06 in our DFT code. HSE06 relaxed it at that spin, aiming at forces under 0.05 eV/Å. Each method was then made self-consistent at that one structure and spin, from HSE06's orbitals. The contact term includes VASP's perturbative term for the core's polarisation at B and O, which VASP finds with a GGA's potential in every method. It leaves out the frozen core's polarisation at Hf, P and Si. No quadrupole coupling is given for Hf, as the field gradient there depends too much on the PAW file or on spin–orbit coupling. The calculation is scalar-relativistic, with no spin–orbit coupling, and so has no g shift and no orbital term. It has no vibrations either. Nuclear spins, moments and abundances are from EasySpin's table, after Stone (IAEA INDC(NDS)-0658 and 0650).", "lab_check": "For nuclei other than transition-metal guests' own, the method passed its check against 73 measured couplings of 45 centres: HSE06's median error in a coupling's size was 7%, with 65 within 30%. DD-PBE0's was 7%, r²SCAN's 10% and PBEsol's 19%. HSE06's median error in 16 measured quadrupole couplings' sizes was 8%, and 58 of 71 centres had the point group of their source's model. Signs weren't checked, and many of the measured values were read from abstracts or from others' tables. Another 8 measured centres have no finished calculation.", "known_error": "In tests in HSE06 on a few centres, the largest coupling of the atom with the most spin changed by up to 7% in a cell twice as large (5 centres, in SiC, AlN, Si₃N₄ and HfO₂), by up to 3% with a higher cutoff and finer grids (9 centres), and by under 1% when relaxed further (10). In the first two of those tests, weaker couplings changed by up to 11% and 6%. All of those were at the Γ point. For five more centres in smaller cells of InGaZnO₄, In₂O₃ and ZnO, three of them at a mean-value point, the higher cutoff and finer grids changed none by over 4%. In narrower gaps the spin reaches further, and the errors are larger: for Se⁺ in Si, in PBEsol, 512 sites on a mesh changed the nearest Si's coupling by about 20%, and a weaker one by over a factor of two. Each PAW file was tested on a few small radicals or free ions, against all-electron X2C in PySCF in the same functional, with the coupling's operator by our own code. Each isotope below has VASP's error in a for the worst test with s-like spin, and for the worst with pure p or d spin, whose a comes from polarisation alone, where there was such a test. Those errors are percentages of the all-electron HSE06 value, and a positive one lies on the side away from zero. With p or d spin, much of r²SCAN's and PBEsol's difference from HSE06 in a is this error in the core's treatment, so b and the atoms' spins compare the functionals more fairly. The field gradients weren't tested in that way. Quadrupole couplings of B, Zn, Ga, Ge and In may be somewhat off. Searching 61 defects again, with three times the random moves, found a lower state at 7 of their 183 stable charges (4%).", "definitions": "Couplings are for H = S·A·I, with the state's whole spin S, and include the sign of the isotope's magnetic moment. The isotropic part a is the contact term. The axial part b is half of the dipolar principal value of largest size, so an axial tensor has a + 2b along its axis and a − b across it. At g = 2, 28.0 MHz splits a line by 1 mT. Vzz is the electric field gradient's principal value of largest size, and η is |Vxx − Vyy|/|Vzz|. In the methods other than HSE06, b and Vzz are from the principal values whose axes lie nearest to HSE06's. An atom's spin is the net spin, in electrons, of all the space that is nearer to it than to any other atom, so a vacancy's is shared among its neighbours. The parts by angular momentum are those within its PAW sphere, which misses much of a diffuse orbital and can take in some of a neighbour's. Places are in Å from the defect's middle. They and the axes are in the Cartesian frame of the primitive cell below. A small v is a vacancy.", "notes": ["In the search this charge was never the lowest, at any Fermi level in the gap, so it would be seen only out of equilibrium, as after light or irradiation."], "structure_in_HSE06": {"in_words": "One P lies on a 4-fold site of Si, with 4 O at 1.60 to 1.68 Å. One B lies on a 4-fold site of Si, with 4 O at 1.50 to 1.51 Å. Those two atoms are 3.79 Å apart.", "atoms_as_element_x_y_z_spin": ["P -1.73 0.08 -0.76 0.48", "B 1.73 -0.08 0.76 0.00", "O 0.62 -0.12 1.76 0.00", "O 2.89 -0.07 1.72 0.00", "O 1.72 -1.21 -0.24 0.00", "O 1.72 1.07 -0.22 0.00", "O -0.49 0.00 -1.75 0.02", "O -1.62 -1.17 0.24 0.03", "O -1.28 1.17 0.43 0.17", "O -2.79 -0.38 -1.98 0.17", "Hf 1.70 -0.06 -2.06 0.00", "Hf 1.74 -0.08 3.59 0.00"]}, "spin_on_all_atoms_by_element": {"HSE06": {"B": 0.0, "Hf": 0.04, "O": 0.47, "P": 0.48, "Si": 0.01}, "DD-PBE0": {"B": 0.0, "Hf": 0.04, "O": 0.47, "P": 0.48, "Si": 0.01}, "r²SCAN": {"B": 0.0, "Hf": 0.05, "O": 0.46, "P": 0.48, "Si": 0.01}, "PBEsol": {"B": 0.0, "Hf": 0.07, "O": 0.48, "P": 0.44, "Si": 0.01}}, "isotopes": {"³¹P": {"I": "1/2", "γ/2π_MHz/T": 17.251, "natural_abundance_percent": 100.0, "tests_on_radicals": {"with s-like spin": {"all_electron_a_in_HSE06_MHz": 1159, "VASP's_error_percent": {"HSE06": 2, "r²SCAN": -4, "PBEsol": 3}}, "with pure p spin": {"all_electron_a_in_HSE06_MHz": 131, "VASP's_error_percent": {"HSE06": 14, "r²SCAN": -21, "PBEsol": 31}}, "VASP's_error_in_b_in_HSE06_percent": -1}}, "¹¹B": {"I": "3/2", "γ/2π_MHz/T": 13.663, "Q_barn": 0.04059, "natural_abundance_percent": 80.1, "tests_on_radicals": {"with s-like spin": {"all_electron_a_in_HSE06_MHz": 375, "VASP's_error_percent": {"HSE06": 1, "r²SCAN": 2, "PBEsol": 4}}, "with pure p spin": {"all_electron_a_in_HSE06_MHz": -22.0, "VASP's_error_percent": {"HSE06": 99, "r²SCAN": -81, "PBEsol": 5}}, "VASP's_error_in_b_in_HSE06_percent": 2}}, "¹⁷O": {"I": "5/2", "γ/2π_MHz/T": -5.774, "Q_barn": -0.0256, "natural_abundance_percent": 0.038, "tests_on_radicals": {"with s-like spin": {"all_electron_a_in_HSE06_MHz": -275, "VASP's_error_percent": {"HSE06": 3, "r²SCAN": 15, "PBEsol": 6}}, "with pure p spin": {"all_electron_a_in_HSE06_MHz": -58.8, "VASP's_error_percent": {"HSE06": 5, "r²SCAN": 69, "PBEsol": 19}}, "VASP's_error_in_b_in_HSE06_percent": 2}}, "¹⁷⁷Hf": {"I": "7/2", "γ/2π_MHz/T": 1.728, "Q_barn": 3.37, "natural_abundance_percent": 18.6, "tests_on_radicals": {"with pure d spin": "none", "with s-like spin": {"all_electron_a_in_HSE06_MHz": 511, "VASP's_error_percent": {"HSE06": 10, "r²SCAN": 10, "PBEsol": 12}}, "VASP's_error_in_b_in_HSE06_percent": -7}}, "²⁹Si": {"I": "1/2", "γ/2π_MHz/T": -8.465, "natural_abundance_percent": 4.6832, "tests_on_radicals": {"with s-like spin": {"all_electron_a_in_HSE06_MHz": -416, "VASP's_error_percent": {"HSE06": 1, "r²SCAN": -5, "PBEsol": 2}}, "with pure p spin": {"all_electron_a_in_HSE06_MHz": -145, "VASP's_error_percent": {"HSE06": 3, "r²SCAN": -15, "PBEsol": 8}}, "VASP's_error_in_b_in_HSE06_percent": -1}}}, "about_the_shells": "No symmetry was imposed on the runs. The approximate point group has those of the crystal's operations that keep the nearby atoms within 0.07 Å (0.2 Å in a flexible network, if its bonds match), and the main spins and their couplings within 15%, in HSE06 or on a mesh if one was run. Spins and tensors are averaged over it, since the supercell and its k-point often have less symmetry than the defect. Where they split like nuclei by more than that, the group found is too low. A shell is the nuclei of one element that lie about as far from the defect's middle and whose principal values match within about 5% of the largest, by symmetry or by chance. Its values are their mean, and its place, neighbours and axis are those of one of them. Only the defect's own atoms, those with the most spin and the most strongly coupled are given, and none that lies nearly as close to the defect's image in the next cell. The values are for one frozen structure, whose spin can be gathered on fewer atoms than ESR finds. A real centre that hops or tunnels between like distortions shows their average, and one on another of the host's sites may differ.", "approximate_point_group": "C1", "shells": [{"nucleus": "³¹P", "count": 1, "role": "the defect's own and the one with the most spin in HSE06", "place_Å": "-1.73 0.08 -0.76", "neighbours": "4 O at 1.60 to 1.68 Å", "spin_on_each_atom": {"HSE06": 0.48, "DD-PBE0": 0.482, "r²SCAN": 0.478, "PBEsol": 0.441}, "spin_in_its_sphere_in_HSE06": {"s": 0.131, "p": 0.165, "d": 0.045}, "isotropic_a_MHz": {"HSE06": 2943, "DD-PBE0": 2955, "r²SCAN": 2922, "PBEsol": 2741}, "axial_b_MHz": {"HSE06": 131, "DD-PBE0": 132, "r²SCAN": 128, "PBEsol": 112}, "principal_values_in_HSE06_MHz": [3205, 2833, 2792], "axis_of_b_in_HSE06": "0.73 -0.68 -0.02"}, {"nucleus": "¹¹B", "count": 1, "role": "the defect's own", "place_Å": "1.73 -0.08 0.76", "from_the_nearest_atom_with_the_most_spin_Å": 3.79, "neighbours": "4 O at 1.50 to 1.51 Å", "spin_on_each_atom": {"HSE06": 0.0, "DD-PBE0": 0.0, "r²SCAN": 0.0, "PBEsol": 0.0}, "isotropic_a_MHz": {"HSE06": -0.06, "DD-PBE0": -0.05, "r²SCAN": -0.07, "PBEsol": -0.07}, "core's_part_of_a_in_HSE06_MHz": 0.0, "axial_b_MHz": {"HSE06": 0.3, "DD-PBE0": 0.3, "r²SCAN": 0.29, "PBEsol": 0.28}, "principal_values_in_HSE06_MHz": [0.54, -0.39, -0.32], "axis_of_b_in_HSE06": "0.94 -0.22 0.27", "quadrupole_coupling_eQVzz/h_MHz": {"HSE06": -0.24, "DD-PBE0": -0.25, "r²SCAN": -0.25, "PBEsol": -0.2}, "η_in_HSE06": 0.6}, {"nucleus": "¹⁷O", "count": 1, "place_Å": "-2.79 -0.38 -1.98", "from_the_nearest_atom_with_the_most_spin_Å": 1.68, "neighbours": "1 P at 1.68 Å and 2 Hf at 2.11 to 2.18 Å", "spin_on_each_atom": {"HSE06": 0.172, "DD-PBE0": 0.172, "r²SCAN": 0.167, "PBEsol": 0.162}, "spin_in_its_sphere_in_HSE06": {"s": 0.017, "p": 0.123}, "isotropic_a_MHz": {"HSE06": -150, "DD-PBE0": -151, "r²SCAN": -154, "PBEsol": -137}, "core's_part_of_a_in_HSE06_MHz": 20.4, "axial_b_MHz": {"HSE06": -27.4, "DD-PBE0": -27.6, "r²SCAN": -27.1, "PBEsol": -24.6}, "principal_values_in_HSE06_MHz": [-205, -123, -121], "axis_of_b_in_HSE06": "0.23 0.64 0.73", "quadrupole_coupling_eQVzz/h_MHz": {"HSE06": -4.13, "DD-PBE0": -4.13, "r²SCAN": -3.99, "PBEsol": -3.9}, "η_in_HSE06": 0.57}, {"nucleus": "¹⁷O", "count": 1, "place_Å": "-1.28 1.17 0.43", "from_the_nearest_atom_with_the_most_spin_Å": 1.68, "neighbours": "1 P at 1.68 Å and 2 Hf at 2.11 to 2.14 Å", "spin_on_each_atom": {"HSE06": 0.169, "DD-PBE0": 0.169, "r²SCAN": 0.164, "PBEsol": 0.159}, "spin_in_its_sphere_in_HSE06": {"s": 0.016, "p": 0.12}, "isotropic_a_MHz": {"HSE06": -149, "DD-PBE0": -150, "r²SCAN": -154, "PBEsol": -136}, "core's_part_of_a_in_HSE06_MHz": 19.8, "axial_b_MHz": {"HSE06": -26.7, "DD-PBE0": -27.0, "r²SCAN": -26.4, "PBEsol": -24.0}, "principal_values_in_HSE06_MHz": [-203, -123, -121], "axis_of_b_in_HSE06": "0.67 0.26 0.70", "quadrupole_coupling_eQVzz/h_MHz": {"HSE06": -4.31, "DD-PBE0": -4.32, "r²SCAN": -4.16, "PBEsol": -4.07}, "η_in_HSE06": 0.66}, {"nucleus": "¹⁷O", "count": 1, "place_Å": "-1.62 -1.17 0.24", "from_the_nearest_atom_with_the_most_spin_Å": 1.6, "neighbours": "1 P at 1.60 Å and 2 Hf at 2.21 to 2.27 Å", "spin_on_each_atom": {"HSE06": 0.028, "DD-PBE0": 0.028, "r²SCAN": 0.026, "PBEsol": 0.03}, "spin_in_its_sphere_in_HSE06": {"s": 0.002, "p": 0.017}, "isotropic_a_MHz": {"HSE06": -20.6, "DD-PBE0": -20.5, "r²SCAN": -22.3, "PBEsol": -21.4}, "core's_part_of_a_in_HSE06_MHz": 2.88, "axial_b_MHz": {"HSE06": -4.59, "DD-PBE0": -4.61, "r²SCAN": -4.36, "PBEsol": -4.45}, "principal_values_in_HSE06_MHz": [-29.7, -16.2, -15.8], "axis_of_b_in_HSE06": "0.70 -0.58 0.42", "quadrupole_coupling_eQVzz/h_MHz": {"HSE06": -5.95, "DD-PBE0": -5.97, "r²SCAN": -5.79, "PBEsol": -5.51}, "η_in_HSE06": 0.43}, {"nucleus": "¹⁷O", "count": 1, "place_Å": "-0.49 0.00 -1.75", "from_the_nearest_atom_with_the_most_spin_Å": 1.6, "neighbours": "1 P at 1.60 Å and 2 Hf at 2.21 to 2.28 Å", "spin_on_each_atom": {"HSE06": 0.023, "DD-PBE0": 0.023, "r²SCAN": 0.021, "PBEsol": 0.025}, "spin_in_its_sphere_in_HSE06": {"s": 0.002, "p": 0.014}, "isotropic_a_MHz": {"HSE06": -15.6, "DD-PBE0": -15.6, "r²SCAN": -16.9, "PBEsol": -16.4}, "core's_part_of_a_in_HSE06_MHz": 2.32, "axial_b_MHz": {"HSE06": -3.84, "DD-PBE0": -3.85, "r²SCAN": -3.65, "PBEsol": -3.82}, "principal_values_in_HSE06_MHz": [-23.3, -11.9, -11.6], "axis_of_b_in_HSE06": "-0.59 0.68 0.43", "quadrupole_coupling_eQVzz/h_MHz": {"HSE06": -5.76, "DD-PBE0": -5.78, "r²SCAN": -5.59, "PBEsol": -5.32}, "η_in_HSE06": 0.4}, {"nucleus": "¹⁷⁷Hf", "count": 1, "place_Å": "-4.86 -0.10 -2.28", "from_the_nearest_atom_with_the_most_spin_Å": 3.48, "neighbours": "8 O at 2.11 to 2.27 Å", "spin_on_each_atom": {"HSE06": 0.007, "DD-PBE0": 0.006, "r²SCAN": 0.009, "PBEsol": 0.013}, "spin_in_its_sphere_in_HSE06": {"d": 0.007}, "isotropic_a_MHz": {"HSE06": -6.8, "DD-PBE0": -6.81, "r²SCAN": -8.43, "PBEsol": -6.03}, "axial_b_MHz": {"HSE06": 0.32, "DD-PBE0": 0.32, "r²SCAN": 0.33, "PBEsol": 0.45}, "principal_values_in_HSE06_MHz": [-7.13, -7.11, -6.15], "axis_of_b_in_HSE06": "-0.41 0.86 0.30"}, {"nucleus": "²⁹Si", "count": 1, "place_Å": "-4.87 -0.07 -5.26", "from_the_nearest_atom_with_the_most_spin_Å": 5.49, "neighbours": "4 O at 1.62 to 1.63 Å", "spin_on_each_atom": {"HSE06": 0.001, "DD-PBE0": 0.001, "r²SCAN": 0.001, "PBEsol": 0.001}, "isotropic_a_MHz": {"HSE06": -1.71, "DD-PBE0": -1.65, "r²SCAN": -1.86, "PBEsol": -2.33}, "axial_b_MHz": {"HSE06": -0.21, "DD-PBE0": -0.21, "r²SCAN": -0.22, "PBEsol": -0.23}, "principal_values_in_HSE06_MHz": [-2.13, -1.55, -1.46], "axis_of_b_in_HSE06": "0.78 0.24 0.58"}], "agreement_between_methods": {"about": "Each is against HSE06. The overlap is 1 − Σ|s − s′|/Σ(|s| + |s′|) over all atoms, and is 1 where their spins are the same. The counts and the mean are over the shells above that have a principal value of 5 MHz or more in HSE06, and the mean is of the changes' sizes, in the principal value whose axis lies nearest to that of HSE06's largest. DD-PBE0 has nearly HSE06's share of exact exchange in this host, so their agreement is little test.", "DD-PBE0": {"overlap_of_the_atoms'_spins": 1.0, "shells_with_the_same_sign_of_a": "6 of 6", "same_strongest_shell": true, "mean_change_in_the_largest_principal_value_percent": 0}, "r²SCAN": {"overlap_of_the_atoms'_spins": 0.98, "shells_with_the_same_sign_of_a": "6 of 6", "same_strongest_shell": true, "mean_change_in_the_largest_principal_value_percent": 6}, "PBEsol": {"overlap_of_the_atoms'_spins": 0.94, "shells_with_the_same_sign_of_a": "6 of 6", "same_strongest_shell": true, "mean_change_in_the_largest_principal_value_percent": 6}}, "host_crystal": {"space_group": "I4_1/amd", "primitive_cell_Å": ["3.2906 3.2906 2.9854", "-3.2906 -3.2906 2.9854", "3.2906 -3.2906 -2.9854"], "supercell_matrix": [[3, 1, 1], [-1, 0, 2], [-2, -3, -2]], "nearest_image_Å": 13.7}, "run_times": ["a rough start in PBEsol or PBEsol+U, an HSE06 relaxation, and the couplings in HSE06 and then in the three other methods, in VASP (180 atoms): 9,738 s on 16 vCPUs (AMD EPYC)."]}